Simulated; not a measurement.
{"formula": "Zr6MnCu", "space_group": "I4/mmm", "property": "optical response and colour of a metal", "method": {"name": "r²SCAN", "program": "dft", "known_error": "In our tests on 21 metals, its reflectance near 633 nm missed the measured one by 4 percentage points in the median, but by 19 to 28 in copper, TiN and AuAl₂, and in an earlier test by 38 in VN."}, "notes": ["The spectrum is that of independent particles, without local fields or spin–orbit coupling. The free electrons' damping isn't calculated, but taken as 0.1 eV. The transitions between bands are smeared by 0.1 eV, and their lifetimes, which would smooth peaks and dips, are left out.", "A reflectance is a flat surface's at normal incidence, and the colour is that of its mirror reflection in daylight. They and ε are means over polarisations. The film is free-standing and has that mean ε, and the sunlight is AM1.5G. The sphere is far smaller than the wavelength, and a value for a range is a mean over photon energy.", "These are the figures of the magnetic order that is given, and can change much with that order. The plasma energy and colour can be far off if the moments are false.", "The lowest plasmon is taken as the first energy at which ε₁ rises through zero with an ε₂ under 2, or under 5 if that zero is sharp. The strongest peak of energy loss can lie far higher. Over 8 eV ε₁ often grazes zero, so the plasmon can be many eV wide, and another zero could have counted. Its energy hasn't been tested against measurement.", "The remaining notes are on the crystal's structure and ground state.", "r²SCAN can give a metal moments that are too large, or that the real one lacks, and can choose the wrong order."], "values": {"unscreened_plasma_energy_of_free_electrons_eV": 3.68, "least_unscreened_plasma_energy_over_polarisations_eV": 3.11, "polarisation_of_plasmon_and_onset": "across c", "lowest_plasmon_eV": 16.41, "interband_onset_eV": null, "reflectance_percent": {"450 nm": 55, "550 nm": 57, "633 nm": 63, "650 nm": 64}, "permittivity_at_633_nm": {"ε1": -8.8, "ε2": 20}, "interband_ε2": {"0.5 eV": 96, "0.75 eV": 75, "1 eV": 49, "1.25 eV": 39, "1.5 eV": 31, "2 eV": 19, "3 eV": 14, "5 eV": 8.8}, "plasmonic_quality_−ε1/ε2_at_633_nm": 0.45, "colour_CIELAB": {"L*": 81, "a*": 2, "b*": 3, "C*": 4}, "sunlight_absorbed_by_an_opaque_piece_percent": 35, "daylight_through_a_10_nm_film_percent": 24, "width_of_hyperbolic_range_eV": 0.0, "absorption_of_a_small_sphere_in_water_um2_per_um3": {"400 to 700 nm": 16, "700 to 1350 nm": 4.0}, "mean_interband_ε2_from_800_to_2500_nm": 56}, "structure": {"cell": {"a": 4.685, "c": 14.938}, "sites": [["Zr", "4e", 0, 0, 0.2474], ["Zr", "8g", 0, 0.5, 0.1089], ["Mn", "2a", 0, 0, 0], ["Cu", "2b", 0, 0, 0.5]], "relaxed_in": "r²SCAN", "starting_structure": "a calculated one from the Alexandria database"}, "ground_state": {"method": "r²SCAN", "program": "dft", "energy_above_hull_meV_per_atom": 89, "magnetic_order": "ferromagnetic"}, "notes_on_the_results": {"notes": ["The free electrons' plasma energy is 3.68 eV (3.9 across c and 3.1 along c). The plasmon is given for light polarised across c, where the crystal conducts best. With the transitions between bands, the lowest plasmon lies at 16.41 eV, where that polarisation's ε₁ rises through zero and ε₂, with the free electrons' part, is 0.51.", "For light polarised across c, the ε₂ of the transitions between bands is already over 1 at 0.3 eV, the lowest energy that is looked at, so no onset is given. A clear window, in which it stays under 1 just above the plasmon, is looked for only where the plasmon lies under 5 eV.", "At 633 nm, depending on the polarisation, it reflects 66% across c and 58% along c, a contrast of 7 points by the unrounded values.", "The absorption of a small sphere of it in water has no strong, clear peak between 0.5 and 5 eV, but rises to 61 μm² per μm³ by 5 eV. The sphere's plasmon needs ε₁ near −3.5 and a small ε₂."]}, "run_times": {"this_property": ["r²SCAN single point with independent-particle optics (8 atoms, 576 k-points, 138 bands, k·p interpolation between the k-points, spin-polarised): 2.1 min on 4 vCPUs (AMD EPYC)."]}}